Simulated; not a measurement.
{"formula": "ErAgTe2", "space_group": "P-42_1m", "property": "orbital make-up of the electronic states", "method": {"name": "r²SCAN+rVV10, with Löwdin's projections of the states", "program": "our DFT code", "known_error": "In our tests on 61 crystals, our DFT code and VASP agreed within 0.05 eV on a centre and 1 point on a share nine times in ten, but another choice of orbitals often changes a share by 10 to 60% of itself, and typically moves a centre by 0.1 eV, or by 0.3 for an early metal's d and 0.7 for a metal's p."}, "notes": ["Our DFT code projects the states on free atoms' orbitals, made orthogonal by Löwdin's method, and our own script averages over energy, so counts and shares are approximate.", "A shell's centre is the mean energy of the middle 80% of its filled states, over all its element's atoms, and its marks are the means around their 10% and 90% points. Its count includes its share of the bonds, so a formally empty shell has one too.", "Energies are from the valence-band top, and states are counted down to −12 eV, or −17 for Er 5d, Te 5s and Te 5p. A shell may have gaps between its marks, so its centre is a mean and needn't be a level. Weight in a distant band can pull a mark far out, and the centre too.", "The shares of the highest filled and the lowest empty state are means over any states that are degenerate with them. Those within 0.3 eV can differ, since a flatter band nearby can outweigh that state.", "The rest of the states lies in shells that aren't named, such as most elements' outer s, or in no orbital, as between the atoms. Most metals' empty p shells aren't projected on, so their neighbours' counts and shares take in part of that weight.", "The d shell of Er is wide enough to take in part of the neighbours' states, so its weight in the filled states can be too high.", "These states are calculated without spin–orbit coupling, which would split Te 5p.", "The remaining notes are on the crystal's structure and ground state.", "Only estimates put some other structures of this formula higher, so one may still be lower. They rest partly on a stored DFT result in VASP's r²SCAN+rVV10, shifted by a fit to the scale of our DFT code's r²SCAN+rVV10, and partly on a structure that a learned potential relaxed, and DFT didn't.", "Er is calculated as trivalent, with its 4f electrons held in the core, so their moment and levels are left out. Its PAW file is pslibrary's, regenerated with an added f projector that was set by agreement with VASP.", "r²SCAN+rVV10 puts Cu's and Ag's filled d levels too high, so such a compound's gap is typically 0.6 to 1.1 eV too narrow, and can close.", "The ground state's values with spin–orbit coupling are our DFT code's without it, plus the changes that VASP finds in r²SCAN, since our DFT code can't add it with our PAW files that hold 4f electrons in the core."], "structure": {"cell": {"a": 7.056, "c": 4.588}, "sites": [["Ag", "2a", 0, 0, 0], ["Er", "2c", 0, 0.5, 0.1968], ["Te", "4e", 0.2026, 0.7026, 0.7096]], "relaxed_in": "r²SCAN+rVV10", "starting_structure": "a calculated one from the Materials Project"}, "values": {"filled_shells": {"Ag 4d": {"electrons_per_atom": 9.9, "centre_eV": -4.18, "lower_mark_eV": -4.8, "upper_mark_eV": -2.7}, "Er 5d": {"electrons_per_atom": 2.0, "centre_eV": null, "lower_mark_eV": null, "upper_mark_eV": -1.3}, "Te 5s": {"electrons_per_atom": 1.7, "centre_eV": -11.18, "lower_mark_eV": -11.6, "upper_mark_eV": -9.4}, "Te 5p": {"electrons_per_atom": 4.6, "centre_eV": -2.7, "lower_mark_eV": -4.8, "upper_mark_eV": -0.9}}, "shares_within_0.3_eV_of_the_valence_band_top_percent": {"Te 5p": 82, "Ag 4d": 11, "Er 5d": 3, "the rest": 4}, "shares_within_0.3_eV_of_the_conduction_band_bottom_percent": {"Er 5d": 71, "Te 5p": 4, "Ag 4d": 1, "Te 5s": 1, "the rest": 22}, "shares_of_the_highest_filled_state_percent": {"Te 5p": 84, "Ag 4d": 11, "Er 5d": 1, "the rest": 3}, "shares_of_the_lowest_empty_state_percent": {"Er 5d": 64, "Te 5s": 3, "Te 5p": 2, "Ag 4d": 1, "the rest": 30}}, "ground_state": {"method": "r²SCAN+rVV10", "program": "our DFT code", "energy_above_hull_meV_per_atom": 0, "magnetic_order_without_4f_moments": "none"}, "notes_on_the_results": {"notes": ["Part of Er 5d lies far down, among the s bands, which pull its lower mark down to −9.7 eV, and can pull its centre too, which comes out at −3.33 eV, so neither is given as a value."]}, "run_times": {"this_property": ["Our DFT code, r²SCAN+rVV10 single point with density of states (8 atoms, 96 k-points, 768-point k-mesh for the density of states): 26 s on 16 vCPUs (AMD EPYC)."]}}